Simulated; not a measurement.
{"formula": "NbFeAl2", "space_group": "P4/mmm", "property": "electric field gradients and quadrupole couplings", "method": {"name": "r²SCAN", "program": "dft", "known_error": "In our tests on 74 crystals, none a known magnet or with a U, 83 quadrupole couplings lay typically 10% from the measured ones, but small ones can be far off, and in four salts with nearly degenerate d orbitals Fe's Mössbauer splittings were mostly 1.6 to 3 times too large."}, "notes": ["The gradients are for atoms at rest. Vzz is the tensor's principal value of largest size. A coupling is the size of eQVzz/h, for the isotope's tabulated quadrupole moment Q (Stone, IAEA, INDC(NDS)-0833, 2021).", "The gradients are those of the magnetic state, whose order, uneven filling of the orbitals or slight distortion can give a site a gradient or an asymmetry that the structure's symmetry forbids. Where it makes a site's atoms differ, the largest is given. An NQR line leaves out the hyperfine field of that order, which would split it.", "The remaining notes are on the crystal's structure and ground state.", "r²SCAN puts the magnetic metals Cr, Fe and Co too low in energy beside many of their compounds, so one that has been made can seem unstable, most of all where that element is among its competing phases.", "r²SCAN can give a metal moments that are too large, or that the real one lacks, and can choose the wrong order."], "caution": "Some of these results are doubtful; see the notes after them.", "structure": {"cell": {"a": 2.89, "c": 6.821}, "sites": [["Nb", "1a", 0, 0, 0], ["Fe", "1b", 0, 0, 0.5], ["Al", "2h", 0.5, 0.5, 0.2995]], "relaxed_in": "r²SCAN", "starting_structure": "a calculated one from the Alexandria database"}, "values": {"sites": {"Nb": {"Vzz_1e21_V_per_m2": 3.28, "asymmetry": 0.0, "isotope": "93Nb", "quadrupole_coupling_size_MHz": 25.3, "highest_NQR_line_MHz": 4.22}, "Fe": {"Vzz_1e21_V_per_m2": 3.77, "asymmetry": 0.0}, "Al": {"Vzz_1e21_V_per_m2": -0.74, "asymmetry": 0.0, "Vzz_axis": "along c (towards a neighbouring Al)", "isotope": "27Al", "quadrupole_coupling_size_MHz": 2.62, "highest_NQR_line_MHz": 0.787}}}, "ground_state": {"method": "r²SCAN", "program": "dft", "energy_above_hull_meV_per_atom": 103, "magnetic_order": "antiferromagnetic"}, "notes_on_the_results": {"notes": ["By Löwdin's projections, Al's p orbital along the axis of Vzz holds 0.82 electrons, and the two across it 0.77 each on average. These counts move charge from anions to cations, so they compare only between sites with like neighbours, and to about 0.03 electron. In our tests an imbalance of under 0.2 electron followed the gradient poorly.", "At Nb and Fe, a coarser mesh of k-points may change the gradient by up to a quarter, or by 0.04 × 10²¹ V/m² where it is small."]}, "run_times": {"this_property": ["r²SCAN single point with electric field gradients, 2 runs (8 atoms, spin-polarised): 25 s (1,620 k-points) and 31 s (3,468 k-points) on 16 vCPUs.", "r²SCAN single point (8 atoms, 720 k-points, spin-polarised): 34 s on 4 vCPUs (AMD EPYC).", "Together these used 17 vCPU-minutes."]}}